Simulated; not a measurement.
{"formula": "Sc2TiO5", "space_group": "Cmc2_1", "property": "Seebeck coefficient against doping and temperature", "of": {"carriers": "electrons"}, "method": {"name": "Boltzmann equation at a constant relaxation time, on r²SCAN's bands with spin–orbit coupling", "program": "The DFT code and BoltzTraP2 26.3.1", "known_error": "In our only tests with gaps over 1 eV in r²SCAN, on three oxides and TiCoSb, whose gaps reach 2.2 eV, it fell short of all 14 measured coefficients, typically by a third. Our checks add no k-points between the lines that a note describes, so a value can occasionally be off by several times what they show, above all where many bands cross near an edge, as in a supercell."}, "notes": ["Each mass is that of one parabolic band with as many electrons and the same conductivity or Seebeck coefficient.", "While one sign of carrier conducts, the coefficient depends on how the relaxation time changes with energy, and not on its length. The second set of values has scattering in proportion to the density of states, which in doped crystals missed measurements by more, nearly always falling short, and sometimes had the wrong sign.", "Doping only moves the Fermi level in the static crystal's bands, which is crude at 10²¹ per cm³. Phonon drag and polarons are left out, and whether the crystal can be so doped or so heated isn't calculated.", "The remaining notes are on the crystal's structure and ground state.", "In a wide-gap oxide of Ti, V, Nb, Ta, Mo or W, the gap in r²SCAN is typically 0 to 15% below the measured edge of absorption, by our tests."], "caution": "Some of these results are doubtful; see the notes after them.", "structure": {"cell": {"a": 3.844, "b": 10.14, "c": 10.243}, "sites": [["Sc", "4a", 0, 0.1372, 0], ["Sc", "4a", 0, 0.1943, 0.3129], ["Ti", "4a", 0, 0.1331, 0.6226], ["O", "4a", 0, 0.037, 0.1824], ["O", "4a", 0, 0.054, 0.4551], ["O", "4a", 0, 0.2289, 0.805], ["O", "4a", 0, 0.3008, 0.4958], ["O", "4a", 0, 0.3148, 0.1332]], "relaxed_in": "r²SCAN", "starting_structure": "a calculated one from the Materials Project"}, "values": {"net_doping_per_cm3": [1e+18, 1e+19, 1e+20, 1e+21], "seebeck_coefficient_microvolt_per_K": {"300 K": [-727, -528, -331, -143], "600 K": [-788, -589, -391, -193], "900 K": [-815, -617, -418, -219]}, "seebeck_coefficient_with_scattering_by_density_of_states_microvolt_per_K": {"300 K": [-699, -500, -304, -132], "600 K": [-787, -589, -391, -200], "900 K": [-816, -617, -419, -220]}, "seebeck_coefficient_by_axis_microvolt_per_K": {"a": {"300 K": [-733, -534, -337, -149], "600 K": [-793, -595, -396, -198], "900 K": [-819, -620, -422, -222]}, "b": {"300 K": [-684, -486, -288, -98], "600 K": [-742, -544, -345, -148], "900 K": [-812, -613, -416, -230]}, "c": {"300 K": [null, null, null, null], "600 K": [null, null, null, null], "900 K": [null, null, null, null]}}, "conductivity_over_relaxation_time_1e18_per_ohm_m_s": {"300 K": [0.0085, 0.085, 0.84, 7.8], "600 K": [0.0073, 0.073, 0.72, 6.9], "900 K": [0.0063, 0.063, 0.63, 6.0]}, "conductivity_over_relaxation_time_by_axis_1e18_per_ohm_m_s": {"a": {"300 K": [0.022, 0.22, 2.2, 21], "600 K": [0.02, 0.2, 2.0, 19], "900 K": [0.018, 0.18, 1.8, 17]}, "b": {"300 K": [0.00051, 0.0051, 0.05, 0.37], "600 K": [0.0003, 0.003, 0.029, 0.24], "900 K": [0.00023, 0.0023, 0.022, 0.2]}, "c": {"300 K": [null, null, null, null], "600 K": [null, null, null, null], "900 K": [null, null, null, null]}}, "fermi_level_above_the_conduction_band_bottom_eV": {"300 K": [-0.16, -0.1, -0.04, 0.04], "600 K": [-0.37, -0.25, -0.13, 0.0], "900 K": [-0.59, -0.41, -0.24, -0.04]}, "conductivity_mass_in_electron_masses": {"300 K": [3.3, 3.3, 3.3, 3.6], "600 K": [3.9, 3.9, 3.9, 4.1], "900 K": [4.5, 4.5, 4.5, 4.7]}, "seebeck_mass_in_electron_masses": {"300 K": [6.1, 6.1, 6.1, 5.7], "600 K": [4.9, 4.9, 4.8, 4.5], "900 K": [4.0, 4.0, 4.0, 3.8]}, "highest_power_factor_over_relaxation_time_1e10_W_per_m_K2_s": {"300 K": 16, "600 K": 26, "900 K": 29}, "doping_at_that_power_factor_per_cm3": {"300 K": 7e+20, "600 K": 1e+21, "900 K": 1e+21}, "seebeck_coefficient_at_that_power_factor_microvolt_per_K": {"300 K": -166, "600 K": -193, "900 K": -219}, "gap_of_these_bands_eV": 3.72}, "ground_state": {"method": "r²SCAN", "program": "dft", "energy_above_hull_meV_per_atom": 0, "magnetic_order": "none"}, "notes_on_the_results": {"notes": ["The bands have a gap of 3.72 eV, against a gap of 3.72 eV without spin–orbit coupling.", "Within 0.3 eV of their bottom, the conduction bands have minima at the zone-boundary point k = (0, 1, 0) (one valley), at the zone-boundary point k = (0, 0, 0.5) (one valley, 0.05 eV higher) and at a point near k = (0.34, 0.9, 0) (2 valleys, 0.29 eV higher). Here k is in the reciprocal axes of the conventional cell. Valleys with a barrier of under 15 meV between them count as one. Where two bands cross, the interpolation can make the crossing look like a valley.", "The sums count the calculated bands' states within 1.2 eV of the band edges, with BoltzTraP2's limit on the Fermi function's argument (fd._FD_XMAX) set to 60. For the second set, our script finds the mean squared velocity at each energy in bins of 0.005 meV, on up to eight randomly shifted k-meshes.", "BoltzTraP2 interpolated the bands from 657 k-points that symmetry leaves distinct, and misses further points near the edges by about 1 meV. The crystal's lattice planes lie up to 10.2 Å apart, so each k-point near a band edge was put on a line of 16 across the zone, at right angles to those planes. As a check, the sums were repeated with lines of half as many, and with a Fourier series that is smoother from one line to the next, each time with other random shifts. That changes the given tables of Seebeck coefficients and conductivities by 1% or less, with a coefficient's size taken as at least 86 μV/K and at most 500. Any that it changes by over 5%, or doesn't give, is null, as is an axis's coefficient wherever its conductivity is. So is any mass or power factor that rests on one, or itself changes by over 10%, or whose best doping isn't settled.", "The values without an axis are for grains of all orientations side by side. It can conduct under 5% as well along b and along c as it does at best, so the coefficient there is of little use.", "The highest power factor is sought among the dopings of 10¹⁷ to 10²¹ per cm³ that give the coefficient the carriers' own sign, and leave the Fermi level within 0.5 eV of the gap. At 600 and 900 K it is still rising at one of those limits."]}, "run_times": {"this_property": ["r²SCAN+SOC single point with band energies, 5 runs (16 atoms, 48 k-points): from 28 s (bands at 50 k-points) to 1.7 min (bands at 172 k-points) on 16 vCPUs, summing to 6.2 min.", "BoltzTraP2, band interpolation and Boltzmann transport, 3 runs (16 atoms, 36 bands): from 55 s (365 irreducible k-points) to 94 s (657 irreducible k-points) on 4 vCPUs (AMD EPYC), summing to 3.7 min.", "BoltzTraP2, band interpolation and search for valleys (16 atoms, 36 bands, 149 irreducible k-points): 3 s on 4 vCPUs (AMD EPYC).", "Together these used 1.9 vCPU-hours."]}}